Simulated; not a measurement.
{"material": "amorphous Ge₃₁Ga₁₁Se₄₈Te₁₀", "nominal_atomic_percent": {"Ga": 11.0, "Ge": 31.0, "Se": 48.0, "Te": 10.0}, "how_its_cells_were_made": "A learned potential (a NEP) cooled 6 melts of about 100 atoms (starting temperature 1200 K) at 0.7 K/ps, under 0.3 GPa, and another, PET-MAD, annealed them. VASP, in r²SCAN+rVV10 without spin, then relaxed each glass's atoms and volume at 0 K. The melts were cooled under a load, which was chosen to bring six trial glasses near their measured densities. So fast a quench leaves more disorder than a real glass has, and the composition may really crystallise or unmix.", "cells": 6, "density": {"method": "The volume that VASP's r²SCAN+rVV10 gave after the learned potential's quench.", "known_error": "It was about 4% under the measured density in 32 chalcogenide glasses and films.", "g_per_cm3": 4.75}, "thermal_conductivity": {"method": "Calculated by the harmonic theory of Allen and Feldman, in r²SCAN+rVV10 without spin, by our plane-wave PAW DFT code. That relaxed each cell's atoms again at its volume, to 0.003 eV/Å, and found its force constants by perturbation theory, at 420 eV and Γ. They were interpolated to 4×4×4 wavevectors, with the long-ranged forces of the Born charges. Those forces are left out in cell 5, where the filled and empty levels at that k-point, which may be a defect's, lie within 0.5 eV, and the levels there are smeared by 0.05 eV. A mode's diffusivity sums its couplings to the others by the heat flux, and we gave that sum's delta function a Gaussian's standard deviation of 0.39 to 0.43 meV, which is four spacings of the lower half of the modes. The modes have Bose–Einstein statistics, and the structure is frozen at every temperature. Anharmonicity, the long free paths of sound waves, any electrons' heat and a film's interfaces are left out.", "known_error": "It usually reads low, and it failed its check on changes. For about 35 chalcogenide glasses and films at room temperature, it gave a median of about 0.75 of the measured value, and 0.6 to 1.15 for eight in ten. Most bulk selenides read about 0.7, as did Ge₂Sb₂Te₅, the best-measured film, while one laboratory's films and two Te-rich glasses mostly read high. It followed the changes among bulk Ge–Ga–Se glasses, but among like tellurides it did worse than assuming none. Other temperatures are unchecked, and many such glasses soften or crystallise below 600 K.", "numerical_tests": "In tests on about ten chalcogenide cells, another k-point moved the value at 300 K by up to 4%, and the recommended 500 eV by about 1% at most. Leaving out the Born charges' forces lowered it by 2 to 6%. VASP's force constants, with our own sum, gave 7% more in one cell. Twice the atoms moved GeSe₂'s by −1 ± 3%.", "at_300_k_w_per_m_k": 0.178, "its_standard_error_over_the_cells": 0.006, "by_cell_at_300_k_w_per_m_k": {"1": 0.162, "2": 0.162, "3": 0.174, "4": 0.195, "5": 0.195, "6": 0.181}, "thermal_diffusivity_at_300_k_mm2_per_s": 0.128, "by_temperature_w_per_m_k": {"100 K": 0.158, "150 K": 0.169, "200 K": 0.174, "250 K": 0.177, "300 K": 0.178, "400 K": 0.18, "500 K": 0.18, "600 K": 0.181}}, "minimum_thermal_conductivity": {"method": "Cahill and Pohl's formula, for comparison, with the speeds of sound from Voigt's averages of VASP's r²SCAN+rVV10 elastic constants. For those a learned potential proposed how the ions follow a strain.", "known_error": "It reads high. For about 35 chalcogenides, the value at 300 K was a median 1.3 times the measured one, and 1.1 to 2.1 for eight in ten. Such cells' Young's moduli average about 14% under the measured ones, so the speeds are probably a little low.", "longitudinal_and_transverse_speeds_km_per_s": [2.61, 1.46], "at_300_k_w_per_m_k": 0.33, "at_high_temperature_w_per_m_k": 0.33}, "thermodynamics": {"method": "Our harmonic sums over the same r²SCAN+rVV10 modes of our DFT code, at constant volume.", "known_error": "They weren't checked against measurements. They leave out anharmonicity, expansion, the glass transition and the configurational entropy.", "heat_capacity_j_per_g_k": {"100 K": 0.216, "150 K": 0.257, "200 K": 0.277, "250 K": 0.287, "300 K": 0.294, "400 K": 0.3, "500 K": 0.303, "600 K": 0.305}, "vibrational_entropy_at_300_k_j_per_k_and_mole_of_atoms": 40.3, "zero_point_energy_mev_per_atom": 26.4}, "vibrations": {"method": "Our sums over the same harmonic r²SCAN+rVV10 modes and Allen–Feldman diffusivities of our DFT code, with the cells pooled. A participation ratio is 1 where all atoms share a mode's energy equally.", "known_error": "They weren't checked against measurements. In four cells of various glasses, VASP's wavenumbers agreed within about 5 cm⁻¹ (root mean square). So small a cell describes the lowest band poorly, and overstates a localised mode's participation ratio.", "columns": ["per cent of the modes", "their mean diffusivity in mm²/s", "per cent of the conductivity at 300 K", "their mean participation ratio at Γ", "per cent of the infrared intensity at Γ, by the Born charges of cells 1, 2, 3, 4 and 6"], "by_wavenumber_per_cm": {"0 to 20": [1.4, 0.661, 7.6, 0.25, 0.2], "20 to 40": [6.9, 0.346, 19.5, 0.43, 1.6], "40 to 60": [10.0, 0.243, 19.9, 0.46, 2.8], "60 to 80": [11.7, 0.191, 18.2, 0.48, 3.9], "80 to 100": [10.6, 0.145, 12.5, 0.46, 4.8], "100 to 120": [7.9, 0.108, 6.9, 0.4, 5.2], "120 to 140": [5.5, 0.07, 3.1, 0.29, 5.7], "140 to 160": [4.8, 0.039, 1.5, 0.18, 6.0], "160 to 180": [6.0, 0.037, 1.7, 0.18, 8.8], "180 to 200": [7.2, 0.04, 2.2, 0.21, 10.7], "200 to 220": [5.9, 0.036, 1.6, 0.18, 10.8], "220 to 240": [5.6, 0.037, 1.5, 0.18, 12.8], "240 to 260": [6.1, 0.046, 2.0, 0.18, 11.3], "260 to 280": [5.0, 0.03, 1.1, 0.14, 7.7], "280 to 300": [4.0, 0.021, 0.6, 0.09, 5.6], "300 to 320": [1.3, 0.014, 0.1, 0.05, 1.8], "320 to 340": [0.2, 0.001, 0.0, 0.03, 0.2]}}, "dielectric_response": {"method": "Perturbation theory in r²SCAN+rVV10 by our DFT code, on one shifted k-point, with the ions' part from the harmonic modes at Γ. One soft mode can dominate that part in a cell, so these are medians over cells 1, 2, 3, 4 and 6.", "known_error": "These weren't checked against measurements, and defect levels in a quenched cell's gap can inflate them. In 99 chalcogenide cells the electronic constant was a median 6% above that of a method in VASP, and the static one 9%. In cells 3, 4 and 6, the program warned that the k-points may be too few for this response.", "electronic_dielectric_constant": 9.0, "static_dielectric_constant": 16.3, "mean_born_charges_e": {"Ga": 2.44, "Ge": 2.25, "Se": -1.76, "Te": -1.23}}, "run_times": ["r²SCAN+rVV10 relaxation, perturbation theory with a field and Allen–Feldman sums in our DFT code, 5 runs (97 to 103 atoms): 3,041 to 3,600 s each on 16 vCPUs (AMD EPYC).", "r²SCAN+rVV10 relaxation, perturbation theory and Allen–Feldman sums in our DFT code (97 atoms): 2,802 s on 16 vCPUs (AMD EPYC)."]}